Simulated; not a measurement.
{"formula": "La3Mg3PtAu2", "space_group": "P-62m", "property": "electric field gradients and quadrupole couplings", "method": {"name": "r²SCAN", "program": "dft", "known_error": "These runs use's own PAW data, which differ from the ground state's."}, "notes": ["The gradients are for atoms at rest. Vzz is the tensor's principal value of largest size. A coupling is the size of eQVzz/h, for the isotope's tabulated quadrupole moment Q (Stone, IAEA, INDC(NDS)-0833, 2021).", "Spin–orbit coupling is left out, which can move the gradients at and beside Pt and Au. In our tests it moved some heavy elements' by next to nothing, and Bi's in Bi₂Se₃ by over half.", "We haven't compared a gradient at Pt with measurement, so the known error doesn't cover it."], "caution": "Some of these results are doubtful; see the notes after them.", "structure": {"cell": {"a": 7.813, "c": 4.228}, "sites": [["La", "3f", 0.4093, 0, 0], ["Mg", "3g", 0.7706, 0, 0.5], ["Pt", "1a", 0, 0, 0], ["Au", "2d", "1/3", "2/3", 0.5]], "relaxed_in": "r²SCAN", "starting_structure": "a calculated one from the Open Quantum Materials Database"}, "values": {"sites": {"La": {"Vzz_1e21_V_per_m2": -1.98, "asymmetry": 0.93, "isotope": "139La", "quadrupole_coupling_size_MHz": 9.86, "highest_NQR_line_MHz": 1.92}, "Mg": {"Vzz_1e21_V_per_m2": 0.82, "asymmetry": 0.35, "isotope": "25Mg", "quadrupole_coupling_size_MHz": 3.95, "highest_NQR_line_MHz": 1.16}, "Pt": {"Vzz_1e21_V_per_m2": -1.84, "asymmetry": 0.0}, "Au": {"Vzz_1e21_V_per_m2": 28.6, "asymmetry": 0.0, "Vzz_axis": "along c", "isotope": "197Au", "quadrupole_coupling_size_MHz": 379, "highest_NQR_line_MHz": 189}}}, "ground_state": {"method": "r²SCAN", "program": "dft", "energy_above_hull_meV_per_atom": 15, "magnetic_order": "none"}, "notes_on_the_results": {"notes": ["By Löwdin's projections in the DFT code, Au's d orbitals hold 9.59 electrons, and dxy + dx²−y² − (dxz + dyz)/2 − dz² is +0.03, with z along the axis of Vzz. These counts move charge from anions to cations, so they compare only between sites with like neighbours, and to about 0.03 electron. A positive imbalance makes Vzz more positive, but uneven p orbitals, which aren't counted, often outweigh it.", "The gradient at Pt is what is left of large parts that cancel.", "The gradient at Au is less sure than the known error says. Those of linear gold(I) were 11 to 38% too small, and those of square-planar gold(III) up to 1.9 mm/s off, most of all where the measured one is near zero.", "At La, Mg and Pt, a coarser mesh of k-points may change the gradient by up to a quarter, or by 0.04 × 10²¹ V/m² where it is small.", "Where the asymmetry is near 1, Vzz's sign and axis say little."]}, "run_times": {"this_property": ["r²SCAN single point with electric field gradients (9 atoms, 2,299 k-points): 2.4 min on 4 vCPUs (Intel Xeon).", "r²SCAN single point with electric field gradients on a coarser k-mesh as a check (9 atoms, 960 k-points): 95 s on 4 vCPUs (Intel Xeon).", "r²SCAN single point (9 atoms, 588 k-points): 45 s on 4 vCPUs (AMD EPYC).", "Together these used 19 vCPU-minutes."]}}